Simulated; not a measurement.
{"formula": "K2Cu2Te5", "space_group": "Cmcm", "property": "electric field gradients and quadrupole couplings", "method": {"name": "r²SCAN+rVV10", "program": "dft", "known_error": "In our tests on 74 crystals, 83 quadrupole couplings of various elements lay typically 10% from the measured ones, and within 25% four times in five, though small ones can be far off."}, "notes": ["The gradients are for atoms at rest. Vzz is the tensor's principal value of largest size. A coupling is the size of eQVzz/h, for the isotope's tabulated quadrupole moment Q (Stone, IAEA, INDC(NDS)-0833, 2021). A site's number counts its element's sites in the structure's order.", "Spin–orbit coupling is left out, which can move the gradients at and beside Te. In our tests it moved some heavy elements' by next to nothing, and Bi's in Bi₂Se₃ by over half.", "The remaining notes are on the crystal's structure and ground state.", "r²SCAN+rVV10 puts Cu's and Ag's filled d levels too high, so such a compound's gap is typically 0.6 to 1.1 eV too narrow, and can close."], "caution": "Some of these results are doubtful; see the notes after them.", "structure": {"cell": {"a": 11.336, "b": 7.699, "c": 11.95}, "sites": [["K", "8e", 0.2046, 0, 0], ["Cu", "8g", 0.1109, 0.4225, 0.25], ["Te", "4c", 0, 0.968, 0.25], ["Te", "8f", 0, 0.3451, 0.0636], ["Te", "8g", 0.1932, 0.7368, 0.25]], "relaxed_in": "r²SCAN+rVV10", "starting_structure": "a measured one from the Crystallography Open Database"}, "values": {"sites": {"K": {"Vzz_1e21_V_per_m2": 0.44, "asymmetry": 0.33, "isotope": "39K", "quadrupole_coupling_size_MHz": 0.645, "highest_NQR_line_MHz": 0.328}, "Cu": {"Vzz_1e21_V_per_m2": 4.85, "asymmetry": 0.41, "Vzz_axis": "at 84° to its shortest bond (to Cu)", "isotope": "63Cu", "quadrupole_coupling_size_MHz": 25.8, "highest_NQR_line_MHz": 13.3}, "Te1": {"Vzz_1e21_V_per_m2": -75.7, "asymmetry": 0.25}, "Te2": {"Vzz_1e21_V_per_m2": 64.1, "asymmetry": 0.32}, "Te3": {"Vzz_1e21_V_per_m2": 72.7, "asymmetry": 0.69}}}, "ground_state": {"method": "r²SCAN+rVV10", "program": "dft", "energy_above_hull_meV_per_atom": 7, "magnetic_order": "none"}, "notes_on_the_results": {"notes": ["By Löwdin's projections, Cu's d orbitals hold 9.81 electrons, and dxy + dx²−y² − (dxz + dyz)/2 − dz² is +0.04, with z along the axis of Vzz. These counts move charge from anions to cations, so they compare only between sites with like neighbours, and to about 0.03 electron. A positive imbalance makes Vzz more positive, but uneven p orbitals, which aren't counted, often outweigh it.", "At K, Te1, Te2 and Te3, a coarser mesh of k-points may change the gradient by up to a quarter, or by 0.04 × 10²¹ V/m² where it is small."]}, "run_times": {"this_property": ["r²SCAN+rVV10 single point with electric field gradients, 2 runs (18 atoms): 25 s (180 k-points) and 42 s (360 k-points) on 16 vCPUs (AMD EPYC).", "r²SCAN+rVV10 single point (18 atoms, 180 k-points): 45 s on 16 vCPUs (AMD EPYC).", "Together these used 30 vCPU-minutes."]}}